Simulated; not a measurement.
{"formula": "SrLaCoO4", "space_group": "Cmcm", "property": "Bader charges", "method": {"name": "r²SCAN+U (U = 2.3 eV on Co), with Bader's analysis of the density", "program": "our DFT code", "known_error": "In our tests on over 100 crystals, our DFT code's and VASP's mean charges of an element differed by 0.01 e in the median, and by about 0.3 e at most, in perchlorates, where our DFT code's match a calculation with all the electrons."}, "notes": ["Sites are numbered by element in the order of the structure's list, and are given only where an element's atoms differ by 0.05 e or more.", "A Bader charge is not an oxidation state: in a salt it's usually smaller, and in an alloy it also counts how the atoms share the space.", "Our own script averages the atoms' charges, and gives any maximum of the density on a bond between two like atoms of a non-metal or metalloid to those atoms.", "The remaining notes are on the crystal's structure and ground state.", "In a compound of low-spin Fe, Co or Ni without moments, the gap in r²SCAN+U can be too wide as well as too narrow."], "structure": {"cell": {"a": 5.366, "b": 12.32, "c": 5.379}, "sites": [["Sr", "4c", 0, 0.1067, 0.25], ["La", "4c", 0, 0.3859, 0.25], ["Co", "4c", 0, 0.7499, 0.25], ["O", "4c", 0, 0.5838, 0.25], ["O", "4c", 0, 0.9069, 0.25], ["O", "8d", 0.25, 0.25, 0]], "relaxed_in": "r²SCAN+U (U = 2.3 eV on Co)", "starting_structure": "a calculated one from the Alexandria database"}, "values": {"mean_charges_e": {"Sr": 1.58, "La": 2.11, "Co": 1.5, "O": -1.3}, "charges_of_unlike_sites_e": {"O1": -1.35, "O2": -1.32, "O3": -1.26}, "mean_basin_volumes_Å3": {"Sr": 15.4, "La": 17.8, "Co": 7.0, "O": 12.2}}, "ground_state": {"method": "r²SCAN+U", "program": "our DFT code", "energy_above_hull_meV_per_atom": 11, "magnetic_order": "none"}, "notes_on_the_results": {"notes": ["The remaining notes are on the crystal's structure and ground state.", "The crystal's relaxation began in space group Cmc2_1 with 14 atoms in the primitive cell, and ended within 0.03 Å of the higher symmetry of space group Cmcm.", "The crystal lies 11 meV per atom above another structure of this formula, one from our own calculations in space group C2/m."]}, "run_times": {"this_property": ["Our DFT code, r²SCAN+U single point with Bader charges (14 atoms, 200 k-points): 51 s on 4 vCPUs (Intel Xeon)."]}}